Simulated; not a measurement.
{"material": "amorphous Al₇₂La₂₈ oxide", "nominal_atomic_percent": {"Al": 28.8, "La": 11.2, "O": 60.0}, "how_its_cells_were_made": "The learned potential PET-MAD-S 1.6 cooled 6 melts of about 100 atoms (starting temperature 3600 to 3700 K) at 80 to 82 K/ps, with its pressure corrected to DFT's, to 45% of their starting temperature, and then to 300 K in a few ps. VASP, in r²SCAN+rVV10 without spin, then relaxed each glass's atoms and volume at 0 K. Springs kept the hot anions from pairing. So fast a quench leaves more disorder than a real glass has, and the composition may really crystallise or unmix.", "cell": "Number 4 of 6. One cell's values scatter about the glass's.", "atoms_in_the_cell": {"Al": 28, "La": 12, "O": 60}, "structure": {"method": "A learned potential's quench, last relaxed in r²SCAN+rVV10 by our DFT code.", "cubic_cell_side_angstrom": 10.862, "positions_angstrom": {"Al": [[9.81, 10.15, 2.09], [6.72, 1.08, 6.64], [8.58, 3.57, 5.33], [0.92, 2.98, 6.2], [2.21, 3.21, 1.58], [10.67, 5.55, 6.41], [3.62, 8.62, 9.12], [4.81, 2.36, 2.8], [10.26, 2.79, 0.33], [7.82, 1.11, 0.72], [10.35, 7.93, 4.57], [7.39, 9.09, 0.52], [1.11, 5.09, 3.75], [4.07, 10.22, 6.67], [3.5, 4.56, 7.29], [5.63, 0.23, 9.39], [3.65, 1.9, 5.73], [8.63, 9.71, 5.83], [7.91, 6.61, 5.27], [0.83, 8.67, 10.25], [3.32, 8.95, 1.13], [10.43, 6.99, 1.93], [7.63, 1.09, 3.75], [10.62, 2.19, 3.31], [2.13, 7.36, 6.6], [2.7, 6.15, 1.64], [5.55, 7.19, 0.13], [6.69, 4.28, 7.3]], "La": [[5.82, 7.66, 7.25], [0.68, 10.79, 6.94], [5.1, 3.68, 10.52], [4.68, 5.15, 4.43], [1.35, 5.49, 9.75], [9.07, 2.39, 8.4], [8.93, 9.67, 9.02], [5.96, 9.11, 3.69], [7.77, 4.5, 2.08], [2.39, 0.75, 10.41], [8.45, 6.03, 9.77], [1.72, 10.03, 3.71]], "O": [[6.38, 5.64, 0.26], [6.15, 6.9, 4.78], [9.3, 1.38, 10.59], [0.52, 1.84, 4.93], [9.68, 3.01, 1.93], [2.91, 4.63, 0.83], [1.6, 9.46, 0.89], [2.69, 3.11, 6.59], [3.29, 4.52, 8.99], [3.92, 7.26, 1.1], [7.24, 8.08, 9.94], [8.31, 8.31, 4.5], [4.86, 9.89, 8.28], [3.95, 9.73, 10.56], [9.27, 0.2, 7.16], [2.2, 7.75, 9.7], [10.0, 4.09, 10.0], [9.74, 4.02, 6.6], [0.64, 10.18, 9.27], [4.89, 9.13, 5.63], [7.98, 4.95, 4.46], [2.84, 8.85, 7.4], [7.38, 2.79, 6.41], [8.85, 2.3, 4.16], [1.14, 2.57, 0.32], [10.3, 9.67, 5.23], [2.78, 0.29, 5.77], [6.23, 8.28, 1.47], [6.96, 2.59, 0.79], [0.08, 0.55, 2.57], [6.99, 0.79, 8.34], [3.68, 9.53, 2.74], [9.03, 6.3, 1.19], [0.5, 2.13, 7.72], [2.67, 5.81, 3.34], [9.66, 6.79, 5.83], [5.45, 4.0, 2.53], [1.32, 7.98, 5.15], [0.95, 4.63, 5.42], [7.4, 5.86, 6.96], [10.66, 6.23, 3.51], [7.13, 3.97, 8.93], [5.0, 1.02, 6.45], [7.43, 0.11, 5.24], [3.44, 6.17, 6.47], [0.95, 6.28, 7.51], [4.81, 7.32, 9.35], [1.09, 6.62, 1.11], [3.53, 2.04, 1.58], [6.83, 10.69, 10.77], [10.29, 7.68, 9.74], [5.99, 1.17, 3.26], [7.87, 8.78, 7.13], [4.46, 1.49, 9.69], [9.1, 9.44, 0.66], [8.26, 0.24, 2.34], [1.12, 3.51, 2.92], [3.93, 2.72, 4.26], [5.1, 4.2, 6.69], [10.5, 8.63, 2.79]]}}, "density": {"method": "The volume that VASP's r²SCAN+rVV10 gave after the learned potential's quench.", "known_error": "It was 4% from the measured density (root mean square) in 45 oxide glasses and dense films.", "g_per_cm3": 4.38}, "thermal_conductivity": {"method": "Calculated by the harmonic theory of Allen and Feldman, in r²SCAN+rVV10 without spin, by our plane-wave PAW DFT code. That relaxed the cell's atoms again at its volume, to 0.003 eV/Å, and found its force constants by perturbation theory, at 500 eV and Γ. They were interpolated to 4×4×4 wavevectors, with the long-ranged forces of the Born charges. A mode's diffusivity sums its couplings to the others by the heat flux, and we gave that sum's delta function a Gaussian's standard deviation of 1.3 meV, which is four spacings of the lower half of the modes. The modes have Bose–Einstein statistics, and the structure is frozen at every temperature. Anharmonicity, the long free paths of sound waves, any electrons' heat and a film's interfaces are left out.", "known_error": "It usually reads low, and it failed its check on films. For about 55 bulk oxide glasses at room temperature, it gave a median 0.8 of the measured value, and 0.65 to 1.1 for eight in ten. About a quarter of those were measured as diffusivities, which we multiplied by our own heat capacities. For 19 oxide and nitride films the median was 0.8 too, but that range was 0.5 to 1.6, and it predicted the changes between one laboratory's films no better than assuming none. In–Zn and In–Ga–Zn oxides read 0.45 to 0.75, and no oxide of Hf or Zr could be checked. Other temperatures are nearly unchecked, and the cold values can be much lower still, as Si₃N₄'s was at 100 K.", "at_300_k_w_per_m_k": 0.984, "along_x_y_and_z_at_300_k_w_per_m_k": [1.05, 0.982, 0.923], "by_temperature_w_per_m_k": {"100 K": 0.441, "150 K": 0.642, "200 K": 0.793, "250 K": 0.903, "300 K": 0.984, "400 K": 1.09, "500 K": 1.14, "600 K": 1.18}}, "dielectric_response": {"method": "Perturbation theory in r²SCAN+rVV10 by our DFT code, on a shifted 2×2×2 mesh, with the ions' part from the harmonic modes at Γ. One soft mode can dominate that part in a cell.", "known_error": "These weren't themselves checked against measurements. In 356 oxide cells both constants were a median 2% above those of a method in VASP, whose static constant erred by about 25% against measured oxides. That one was 1.6 to 1.8 times too high for five of nine films with much La or Zr, and only 0.4 to 0.6 of the four highest measured constants, those of Nb₂O₅, SrTa₂O₆, LaLuO₃ and a bismuth borate.", "electronic_dielectric_constant": 3.32, "static_dielectric_constant": 13.7, "mean_born_charges_e": {"Al": 2.74, "La": 3.96, "O": -2.07}}, "run_times": ["r²SCAN+rVV10 relaxation, perturbation theory with a field and Allen–Feldman sums in our DFT code (100 atoms): 529 s on 16 vCPUs (AMD EPYC)."]}